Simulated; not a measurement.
{"formula": "C28H28N4O2S2", "space_group": "P-1", "property": "spin–orbit splittings at the band edges", "method": {"name": "r²SCAN with spin–orbit coupling", "program": "dft", "known_error": "In our tests on 11 semiconductors with no atom heavier than tellurium, r²SCAN's split-off energies were typically 5% under the measured ones (in Carrier and Wei, arXiv:cond-mat/0403409), while its gaps are usually too narrow, and its spin splittings have had only one test against measurement (Sakano et al., arXiv:1205.3005)."}, "notes": ["The bands, and so the gap, were made self-consistent with spin–orbit coupling, with no atom moved.", "The crystal has an inversion, which with time reversal keeps every level twofold, so no band's spins are split.", "Coordinates of k are in the reciprocal axes of the conventional cell.", "The remaining notes are on the crystal's structure and ground state.", "In a crystal of molecules, the gap in r²SCAN+rVV10 was typically 35 to 45% narrower than by G₀W₀ in our tests."], "structure": {"cell": {"a": 7.727, "b": 9.159, "c": 9.52, "alpha": 73.49, "beta": 81.93, "gamma": 71.66}, "sites": [["C", "2i", 0.0431, 0.2791, 0.2593], ["C", "2i", 0.0728, 0.4366, 0.9977], ["C", "2i", 0.106, 0.1392, 0.3651], ["C", "2i", 0.1287, 0.2962, 0.1179], ["C", "2i", 0.1778, 0.6005, 0.3668], ["C", "2i", 0.2171, 0.9804, 0.8382], ["C", "2i", 0.2196, 0.8595, 0.966], ["C", "2i", 0.2753, 0.1683, 0.0937], ["C", "2i", 0.3008, 0.9449, 0.7085], ["C", "2i", 0.3055, 0.7026, 0.9617], ["C", "2i", 0.3277, 0.0322, 0.2067], ["C", "2i", 0.3873, 0.6651, 0.832], ["C", "2i", 0.3864, 0.787, 0.7044], ["C", "2i", 0.4018, 0.3569, 0.467], ["H", "2i", 0.041, 0.1239, 0.4751], ["H", "2i", 0.071, 0.6271, 0.7123], ["H", "2i", 0.0883, 0.5767, 0.4641], ["H", "2i", 0.1011, 0.6422, 0.2684], ["H", "2i", 0.1578, 0.4348, 0.8967], ["H", "2i", 0.154, 0.1039, 0.8394], ["H", "2i", 0.1561, 0.8879, 0.0675], ["H", "2i", 0.2445, 0.6871, 0.3735], ["H", "2i", 0.3042, 0.0397, 0.6103], ["H", "2i", 0.3058, 0.6069, 0.0597], ["H", "2i", 0.3478, 0.1755, -0.013], ["H", "2i", 0.3932, 0.8476, 0.4784], ["H", "2i", 0.4403, 0.9309, 0.1907], ["H", "2i", 0.4477, 0.5426, 0.8289], ["O", "2i", 0.3144, 0.4572, 0.3508], ["N", "2i", 0.2462, 0.0161, 0.3413], ["N", "2i", 0.4594, 0.7618, 0.5663], ["S", "2i", 0.3439, 0.3681, 0.6409]], "relaxed_in": "r²SCAN+rVV10", "starting_structure": "a measured one from the Crystallography Open Database"}, "values": {"r²SCAN_gap_without_the_coupling_eV": 2.37, "r²SCAN_gap_with_the_coupling_eV": 2.37, "valence_top_at": "zone-boundary point k = (0.5, 0, 0.5)", "conduction_bottom_at": "near k = (0.51, 0.21, −0.19)", "valence_spin_splitting_meV": 0, "valence_spin_splitting_coefficient_α_eV_Å": 0, "conduction_spin_splitting_meV": 0, "conduction_spin_splitting_coefficient_α_eV_Å": 0}, "ground_state": {"method": "r²SCAN+rVV10", "program": "dft", "energy_above_hull_meV_per_atom": 204, "magnetic_order": "none"}, "notes_on_the_results": {"notes": ["Without the coupling, neither edge is a threefold level that lies clear of the other bands, so no split-off energy is given."]}, "run_times": {"this_property": ["r²SCAN single point, 2 runs (64 atoms): 8 s (18 k-points) and 15 s (72 k-points) on 16 vCPUs.", "r²SCAN single point with band energies, 3 runs (64 atoms, 18 k-points): from 11 s (bands at 52 k-points) to 25 s (bands at 94 k-points) on 16 vCPUs (AMD EPYC), summing to 47 s.", "r²SCAN+SOC single point with band energies (64 atoms, 18 k-points, with a search for the band edges over many further k-points): 23 s on 16 vCPUs (AMD EPYC).", "Together these used 25 vCPU-minutes."]}}